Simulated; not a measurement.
{"formula": "CaCN2", "space_group": "R-3m", "property": "pair of antisites", "of": {"defect": "C and N on each other's sites", "charge": 0}, "method": {"name": "r²SCAN supercell, relaxed in a fixed cell", "program": "dft", "known_error": "It wasn't checked against measurement; in our tests larger cells changed it by up to 0.52 eV, and may change it by more where the two atoms aren't neighbours or leave their sites."}, "notes": ["Two nearby atoms of unlike elements, from among C and N, were exchanged in a supercell of 60 atoms that repeats every 10.1 Å, and all atoms were relaxed in the fixed cell.", "Only the neutral defect was calculated, though in a crystal with a gap a charged one may cost less.", "The remaining notes are on the crystal's structure and ground state.", "The gap in r²SCAN is typically 20 to 30% too narrow, by our tests."], "caution": "Some of these results are doubtful; see the notes after them.", "values": {"energy_to_exchange_two_nearby_atoms_eV": 3.02}, "structure": {"cell": {"a": 3.683, "c": 14.795}, "sites": [["Ca", "3a", 0, 0, 0], ["C", "3b", 0, 0, 0.5], ["N", "6c", 0, 0, 0.417]], "relaxed_in": "r²SCAN", "starting_structure": "a measured one from the Crystallography Open Database"}, "ground_state": {"method": "r²SCAN", "program": "dft", "energy_above_hull_meV_per_atom": 0, "magnetic_order": "none"}, "notes_on_the_results": {"notes": ["The pair is C–N (1.23 Å), whose exchange takes 3.02 eV.", "The mean distance to the atoms that were nearest to each site goes from 1.23 to 1.22 Å with N on C's site (1 C and 1 N) and from 1.23 to 1.20 Å with C on N's site (1 N).", "The crystal's gap in r²SCAN is 3.99 eV, and the swap leaves no level deep in it, and no free electrons or holes.", "A learned potential (PET-OMat) gave DFT its first guess, and found no other low minimum by pushing the atoms around this pair, leaving aside any in which it goes back. The relaxation kept any symmetry that the pair has, which may be all that stops its atoms from going back."]}, "run_times": {"this_property": ["The learned potential PET-OMat, relaxations of a supercell with an antisite pair (60 atoms, 1 defect position): 62 s on 16 vCPUs (AMD EPYC).", "r²SCAN relaxation in a fixed cell, 2 runs (60 atoms, 8 k-points, 5 steps): 17 to 18 s each on 16 vCPUs (AMD EPYC).", "r²SCAN single point, 3 runs (60 atoms): from 21 s (8 k-points, spin-polarised) to 31 s (3×3×3 k-mesh) on 16 vCPUs (AMD EPYC), summing to 77 s.", "r²SCAN single point, 2 runs (4 atoms): 5 s (120 k-points) and 8 s (405 k-points) on 4 vCPUs (AMD EPYC).", "Together these used 47 vCPU-minutes.", "Its runs, timed or not, include those on the perfect crystal."]}}